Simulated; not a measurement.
{"formula": "Sr5Cr5O14", "space_group": "R-3m", "property": "lattice thermal conductivity", "of": {"temperature_K": 300}, "method": {"name": "harmonic phonons by finite displacements in r²SCAN+U", "program": "Our DFT code for the forces and phonopy 4.13 for the interpolation, with our own scripts for the force constants and sums", "known_error": "In our tests of r²SCAN, 11 of 136 crystals with a measured structure had an imaginary mode, and in 7 crystals whose lowest mode was at 20i to 73i cm⁻¹, VASP's lay within 9 cm⁻¹ of it."}, "notes": ["The electrons are smeared by 0.15 eV, which weakens any anomaly that comes from the Fermi surface.", "r²SCAN can invent an imaginary mode in a magnetic metal: in our test it gave a stable ferromagnet (hcp Co) a large one, in two programs.", "The k-points can move a metal's low modes far: in our tests a denser mesh raised one by half in one metal, and made a large imaginary one real in another.", "The remaining notes are on the crystal's structure and ground state.", "r²SCAN+U can choose the wrong magnetic order, or give one to a crystal that really has none."], "caution": "Some of these results are doubtful; see the notes after them.", "values": {"conductivity_W_per_m_K": null}, "structure": {"cell": {"a": 5.503, "c": 34.543}, "sites": [["Sr", "3a", 0, 0, 0], ["Sr", "6c", 0, 0, 0.1929], ["Sr", "6c", 0, 0, 0.4098], ["Cr", "3b", 0, 0, 0.5], ["Cr", "6c", 0, 0, 0.1015], ["Cr", "6c", 0, 0, 0.2901], ["O", "6c", 0, 0, 0.3389], ["O", "18h", 0.1643, 0.8357, 0.9369], ["O", "18h", 0.1663, 0.8337, 0.133]], "relaxed_in": "r²SCAN+U (U = 1 eV on Cr)", "starting_structure": "a calculated one from the Materials Cloud three-dimensional crystals database, as copied in the data set Massive Atomic Diversity"}, "ground_state": {"method": "r²SCAN+U", "program": "our DFT code", "energy_above_hull_meV_per_atom": 19, "magnetic_order": "ferrimagnetic", "kind_of_order_is_decided_in_this_method": false}, "notes_on_the_results": {"notes": ["No conductivity was calculated, since the Boltzmann equation needs every phonon to be real.", "The imaginary modes weren't calculated again with more k-points, although too few can make one where the bands are steep.", "There are imaginary modes at 4 of the 4 wavevectors that were calculated. The lowest calculated mode is 109i cm⁻¹ at Γ. It has 66% of its kinetic energy on O and 33% on Sr, and moves the atoms mostly perpendicular to c. O moves furthest. So the crystal, as calculated, would distort at 0 K, unless zero-point motion prevents it. Heat can make such a structure stable, which harmonic phonons can't show.", "The remaining notes are on the crystal's structure and ground state.", "The ground state's Fermi level lies about 0.1 eV below a gap of about 1.8 eV, with 1 hole between them for every 24 atoms. A functional without exact exchange, or a high symmetry, can spread out a carrier that the real crystal traps.", "The crystal comes out as a metal with its U, which suits insulators: a U favours moments, and an order of charges or orbitals that would open a gap can be missed."]}, "run_times": {"this_property": ["Our DFT code, r²SCAN+U single point, 80 runs (spin-polarised): from 33 s (24 atoms, 200 k-points) to 7.2 min (48 atoms, 100 k-points) on 16 vCPUs (AMD EPYC), summing to 5.1 h.", "phonopy, phonon spectrum and thermal properties from given force constants (24 atoms): 3 s on 4 vCPUs (Intel Xeon).", "phonopy, phonon density of states from given force constants (24 atoms): 2 s on 4 vCPUs (Intel Xeon).", "Together these used 82 vCPU-hours."]}}